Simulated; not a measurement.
{"formula": "SrZn2O3", "space_group": "Immm", "property": "band gap under pressure", "method": {"name": "r²SCAN, from cells of slightly less and more volume with the shape and atoms relaxed, at 0 K", "program": "dft", "known_error": "In our tests of r²SCAN on nine mostly stiff crystals without moments, the gap's dE/d ln V was on average 1.0 eV from the measured one and its dE/dP 7 meV per GPa, though a soft crystal's error per GPa can be many times that."}, "notes": ["The remaining notes are on the crystal's structure and ground state.", "The gap of an oxide of Zn, Cd, In or tetravalent Sn in r²SCAN is often half the real one."], "structure": {"cell": {"a": 3.322, "b": 4.261, "c": 10.433}, "sites": [["Sr", "2a", 0, 0, 0], ["Zn", "4i", 0, 0, 0.3119], ["O", "2c", 0.5, 0.5, 0], ["O", "4j", 0.5, 0, 0.1986]], "relaxed_in": "r²SCAN", "starting_structure": "a calculated one from the Open Quantum Materials Database"}, "values": {"gap_slope_with_pressure_meV_per_GPa": 19.0, "gap_slope_with_log_volume_eV": -2.51, "least_direct_gap_slope_with_log_volume_eV": -3.79, "hydrostatic_bulk_modulus_GPa": 132}, "ground_state": {"method": "r²SCAN", "program": "dft", "energy_above_hull_meV_per_atom": 33, "band_gap_eV": 1.87, "magnetic_order": "none"}, "notes_on_the_results": {"notes": ["With 2% less and more volume (steps of 0.02 in ln V), and the shape and atoms relaxed, the pressure changes by +2.75 and −2.52 GPa, which is a bulk modulus of 132 GPa. Each 1% of volume changes a by 0.45%, b by 0.32% and c by 0.22%.", "The r²SCAN gap changes by +49 meV when squeezed and by −51 meV when stretched, so dE/d ln V is −2.51 eV and dE/dP is 19.0 meV per GPa.", "The least direct gap changes by +76 meV when squeezed and by −76 meV when stretched, so its dE/d ln V is −3.79 eV and its dE/dP is 28.8 meV per GPa.", "The remaining notes are on the crystal's structure and ground state.", "The crystal's relaxation began in space group Pmmn with 12 atoms in the primitive cell, and ended within 0.03 Å of the higher symmetry of space group Immm."]}, "run_times": {"this_property": ["r²SCAN relaxation in a fixed cell, 6 runs (6 atoms, 540 k-points): from 10 s (1 step) to 15 s (4 steps) on 4 vCPUs (AMD EPYC), summing to 72 s.", "r²SCAN single point with band energies, 3 runs (6 atoms, 144 k-points, bands at 63 k-points): 6 to 8 s each on 4 vCPUs (AMD EPYC), summing to 22 s.", "Together these used 6.3 vCPU-minutes."]}}